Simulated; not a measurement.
{"formula": "BiSn3Se6", "space_group": "P2_1/m", "property": "electric field gradients and quadrupole couplings", "method": {"name": "r²SCAN+rVV10", "program": "dft", "known_error": "In our tests on 74 crystals, 83 quadrupole couplings of various elements lay typically 10% from the measured ones, and within 25% four times in five, though small ones can be far off."}, "notes": ["The gradients are for atoms at rest. Vzz is the tensor's principal value of largest size. A coupling is the size of eQVzz/h, for the isotope's tabulated quadrupole moment Q (Stone, IAEA, INDC(NDS)-0833, 2021, and for Bi arXiv:2503.19488). A site's number counts its element's sites in the structure's order. The gradients are calculated with harder PAW data than usual, which can change the gradients at elements other than Bi by about a tenth.", "Spin–orbit coupling is left out, which can move the gradients at and beside Bi and Sn. In our tests it moved some heavy elements' by next to nothing, and Bi's in Bi₂Se₃ by over half."], "caution": "Some of these results are doubtful; see the notes after them.", "structure": {"cell": {"a": 10.384, "b": 3.969, "c": 13.64, "beta": 100.86}, "sites": [["Bi", "2e", 0.1706, 0.25, 0.4569], ["Sn", "2e", 0.3543, 0.25, 0.9277], ["Sn", "2e", 0.5832, 0.25, 0.6834], ["Sn", "2e", 0.9368, 0.25, 0.2083], ["Se", "2e", 0.0423, 0.25, 0.6337], ["Se", "2e", 0.0961, 0.25, 0.9338], ["Se", "2e", 0.2319, 0.25, 0.2569], ["Se", "2e", 0.6145, 0.25, 0.9292], ["Se", "2e", 0.6379, 0.25, 0.4868], ["Se", "2e", 0.6747, 0.25, 0.2128]], "relaxed_in": "r²SCAN+rVV10", "starting_structure": "a calculated one from the Alexandria database"}, "values": {"sites": {"Bi": {"Vzz_1e21_V_per_m2": 10.0, "asymmetry": 0.16, "Vzz_axis": "along c (towards a neighbouring Se)", "isotope": "209Bi", "quadrupole_coupling_size_MHz": 102, "highest_NQR_line_MHz": 17.0}, "Sn1": {"Vzz_1e21_V_per_m2": -3.98, "asymmetry": 0.37}, "Sn2": {"Vzz_1e21_V_per_m2": -7.62, "asymmetry": 0.8}, "Sn3": {"Vzz_1e21_V_per_m2": 2.21, "asymmetry": 0.11}, "Se1": {"Vzz_1e21_V_per_m2": 8.05, "asymmetry": 1.0}, "Se2": {"Vzz_1e21_V_per_m2": 5.74, "asymmetry": 0.34}, "Se3": {"Vzz_1e21_V_per_m2": 12.4, "asymmetry": 0.21}, "Se4": {"Vzz_1e21_V_per_m2": -6.41, "asymmetry": 0.06}, "Se5": {"Vzz_1e21_V_per_m2": -6.48, "asymmetry": 0.77}, "Se6": {"Vzz_1e21_V_per_m2": -7.29, "asymmetry": 0.9}}}, "ground_state": {"method": "r²SCAN+rVV10", "program": "dft", "energy_above_hull_meV_per_atom": 42, "magnetic_order": "none"}, "notes_on_the_results": {"notes": ["By Löwdin's projections, Bi's p orbital along the axis of Vzz holds 0.75 electrons, and the two across it 0.78 each on average. These counts move charge from anions to cations, so they compare only between sites with like neighbours, and to about 0.03 electron. In our tests an imbalance of under 0.2 electron followed the gradient poorly.", "At Sn1, Sn2, Sn3, Se1, Se2, Se3, Se4, Se5 and Se6, a coarser mesh of k-points may change the gradient by up to a quarter, or by 0.04 × 10²¹ V/m² where it is small.", "Where the asymmetry is near 1, Vzz's sign and axis say little."]}, "run_times": {"this_property": ["r²SCAN+rVV10 single point with electric field gradients, 2 runs (20 atoms, 800 eV cutoff): 83 s (160 k-points) and 3.3 min (360 k-points) on 16 vCPUs (AMD EPYC).", "r²SCAN+rVV10 single point (20 atoms, 160 k-points): 51 s on 16 vCPUs (AMD EPYC).", "Together these used 89 vCPU-minutes."]}}